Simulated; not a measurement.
{"material": "amorphous SiO₂/largely crystalline HfO₂ with an oxide layer of 50% Ce and 50% Po", "family": "dipole layers between amorphous silica and largely crystalline hafnia", "design": {"dopant": "Ce", "codopant": "Po", "share": 50}, "added_cations_1e14_per_cm2": {"Ce": 3.63, "Po": 3.63}, "method": "Learned potentials made this structure. NEP89 quenched the two films, and PET-MAD relaxed them, and then, with every mass set to 25 u, melted the middle of the stack at 5000 K, held it at 3200 K for 4.5 ps, cooled it to 1400 K in 9 ps and then to 100 K, and relaxed it. r²SCAN at 500 eV (PAW, Γ point, dipole correction) then relaxed it for up to 12 steps, towards 0.12 eV/Å. Atoms tagged 0 stayed where the potentials put them, and those tagged 2 moved as one body. The undoped stacks' and crystalline oxides' values were calculated beforehand in the DFT code, with the same PAW files. A threshold shift is the vacuum step of a blank, which is the same stack with a layer of HfO₂, less this stack's.", "check_against_measurements": "This method missed its check: for six elements, differences between mean shifts were 0.32 V off, where 0.25 was allowed and predicting no change gives 0.44. That supports a large change's direction, and not its size. The other quantities are unchecked. No measured shift was compared for Ce. No measured shift was compared for Po.", "limits": "There is no silicon channel, gate metal or fixed charge, and the layer was put at the interface by hand. The potentials have no explicit long-range electrostatics. PET-MAD's energies favour large dipoles more than r²SCAN's do, so it probably exaggerates differences between layers. The slab's free faces can set its gap. The melt's height is fixed by an assumed volume for each oxide, which the added thickness mostly repeats.", "note": "This is one small glass. Its step scatters from glass to glass by 0.6 to 1.2 V, depending on the layer, so only the mean of many is a prediction. A state's shares are as the DFT code divides it among the atoms, and another division would give other shares.", "zero_of_the_shifts": "The blank only adds HfO₂ to HfO₂, which should shift nothing, yet its vacuum step lies 0.26 ± 0.05 V from that of the stack with no layer, for an unknown cause. So the zero of these shifts is unsure by about that much, and those from the blank were mostly more negative than the measured ones.", "threshold_shift_of_all_cells_V": {"mean": -0.741, "standard_error": 0.06, "cells": 122, "mean_from_the_stack_with_no_layer": -0.474}, "r2SCAN": {"vacuum_step_hafnia_less_silica_eV": -0.538, "slab_gap_eV": 1.218, "highest_filled_state_shares": {"O": 0.95, "Si": 0.0, "Hf": 0.04, "Ce": 0.0, "Po": 0.01}, "lowest_empty_state_shares": {"O": 0.03, "Si": 0.0, "Hf": 0.0, "Ce": 0.97, "Po": 0.0}, "threshold_shift_V": -1.006, "largest_force_left_eV_per_angstrom": 0.168, "dopants": {"Ce": {"effective_coordination_number": 5.17, "oxygen_bond_angstrom": 2.255, "share_of_its_oxygens_on_Si": 0.29, "share_of_its_oxygens_on_Hf": 0.59}, "Po": {"effective_coordination_number": 3.19, "oxygen_bond_angstrom": 2.035, "share_of_its_oxygens_on_Si": 0.15, "share_of_its_oxygens_on_Hf": 0.62}}, "Si_O_Si_bridges": 43, "oxygens_on_one_Si": 10, "O_O_bonds": 0}, "structure_from_the_learned_potentials": {"cell_angstrom": [10.5, 10.5, 30.0], "elements": "O Si Si Si O O O Si O O O O O O O Si O O Si Si O O Si O O Si O O Si O Si O Si O Si O O O Si O O O O O Si Si O O O Si O O O O Si O O Si O O O O O Si O Si O Si Si Si O O O O O Hf O Hf O O Hf Hf Hf Hf Hf O O O Hf O O O O Hf O Hf O O O O O O O O O O O O O Hf O Hf Hf O Hf Hf O O O O Hf Hf O O O Hf O O Hf O Hf Hf Hf O O O Hf O O O O Hf O O O O O O Ce O Po O O O O O O Po Ce O Po O Ce O Po Ce O O", "tags": "111010100110101011000100100011101000011111101111011010101000010100111010111121111111212121222221221212221222122122211111211122211122221122122121111111111111111111111111", "positions_angstrom": [[2.509, 8.467, 12.483], [6.318, 10.204, 10.146], [2.24, 8.341, 10.914], [6.634, 8.382, 7.682], [0.587, 2.067, 15.511], [3.826, 2.789, 8.997], [7.693, 0.38, 10.574], [9.465, 2.589, 8.449], [0.504, 2.255, 7.986], [9.351, 7.057, 13.529], [0.648, 8.385, 10.621], [0.215, 10.23, 7.943], [6.819, 7.393, 12.865], [9.564, 5.928, 6.262], [5.111, 0.552, 9.455], [0.152, 10.073, 6.308], [0.512, 3.116, 12.078], [4.946, 2.802, 20.958], [8.408, 1.641, 6.013], [4.251, 2.934, 7.457], [5.741, 6.997, 7.684], [2.971, 9.574, 10.198], [5.97, 5.375, 7.604], [7.142, 5.053, 6.541], [5.456, 5.822, 11.415], [5.689, 0.572, 6.275], [8.088, 7.968, 7.138], [10.138, 7.206, 8.573], [0.024, 1.935, 11.107], [2.754, 6.856, 10.416], [6.327, 4.65, 10.676], [8.391, 1.663, 7.648], [3.86, 2.977, 10.582], [6.766, 9.087, 9.124], [2.854, 0.858, 6.32], [1.548, 0.157, 5.648], [4.211, 0.313, 5.605], [1.093, 1.092, 10.172], [10.216, 7.136, 10.18], [4.29, 6.936, 13.593], [5.413, 3.297, 10.992], [8.374, 9.379, 12.663], [2.824, 4.187, 10.899], [4.683, 4.481, 7.158], [8.334, 7.784, 12.511], [5.649, 6.29, 13.0], [7.332, 1.337, 12.944], [9.401, 2.47, 10.047], [3.076, 2.492, 6.395], [2.696, 7.226, 13.522], [0.452, 5.717, 10.696], [6.43, 4.784, 9.04], [8.799, 7.261, 10.988], [9.149, 4.119, 8.053], [5.262, 1.826, 16.269], [2.651, 0.53, 7.931], [5.325, 9.834, 11.442], [9.586, 7.378, 7.039], [9.504, 0.503, 5.614], [8.792, 3.213, 5.614], [6.974, 1.133, 5.424], [3.466, 1.524, 11.244], [6.045, 9.573, 6.769], [4.086, 0.132, 10.667], [5.433, 1.809, 7.311], [8.686, 4.574, 6.559], [9.812, 0.85, 12.083], [8.262, 0.376, 12.087], [2.057, 5.578, 11.165], [1.196, 0.878, 8.564], [5.499, 2.776, 17.569], [10.424, 8.464, 6.142], [8.35, 10.391, 20.725], [1.473, 10.374, 20.63], [1.384, 2.568, 20.948], [8.432, 6.471, 19.179], [10.129, 1.257, 22.761], [3.24, 4.042, 20.496], [6.335, 2.449, 15.244], [5.187, 0.233, 16.374], [3.673, 3.962, 17.401], [10.159, 3.958, 20.468], [10.118, 9.21, 20.455], [4.67, 6.808, 18.778], [6.629, 5.036, 24.149], [8.404, 7.874, 20.875], [4.88, 8.988, 24.514], [4.808, 7.818, 20.825], [4.88, 7.62, 23.043], [1.419, 5.117, 20.692], [3.125, 3.786, 22.563], [6.629, 6.504, 22.755], [10.132, 3.785, 22.566], [10.128, 5.034, 24.152], [3.127, 1.256, 22.758], [6.596, 9.106, 20.319], [4.876, 3.739, 24.514], [1.382, 8.985, 24.515], [6.624, 7.39, 19.018], [10.128, 6.504, 22.759], [2.99, 5.39, 18.737], [1.381, 3.738, 24.526], [1.378, 0.927, 24.576], [8.379, 0.931, 24.575], [9.884, 9.69, 15.855], [8.375, 6.183, 24.573], [6.636, 3.783, 22.566], [4.88, 0.929, 24.568], [4.951, 10.291, 20.336], [4.88, 2.37, 23.042], [6.636, 9.033, 22.56], [1.449, 1.36, 19.267], [1.378, 7.619, 23.041], [1.378, 6.181, 24.573], [8.38, 7.622, 23.041], [1.285, 6.62, 19.246], [7.154, 10.008, 18.53], [2.972, 2.797, 18.908], [7.326, 4.508, 18.627], [1.224, 7.834, 20.933], [10.129, 10.282, 24.146], [3.271, 9.324, 20.435], [2.03, 4.168, 16.358], [8.377, 5.218, 20.776], [3.131, 6.505, 22.759], [6.631, 10.285, 24.145], [10.131, 9.034, 22.559], [2.805, 0.027, 18.354], [6.625, 3.996, 20.504], [1.955, 7.615, 14.869], [1.378, 2.372, 23.05], [8.381, 2.374, 23.048], [3.128, 10.281, 24.145], [8.384, 3.739, 24.525], [8.371, 2.677, 20.837], [8.534, 5.998, 16.836], [3.128, 5.034, 24.15], [6.633, 1.256, 22.756], [10.17, 0.201, 18.889], [4.881, 6.182, 24.576], [8.382, 8.988, 24.516], [6.443, 3.106, 13.285], [3.128, 9.033, 22.558], [10.151, 5.266, 18.899], [10.036, 7.843, 18.939], [4.468, 2.772, 13.355], [8.384, 3.629, 14.186], [0.04, 2.788, 18.779], [9.658, 4.734, 13.023], [2.94, 0.254, 14.369], [8.297, 1.101, 19.002], [5.005, 5.186, 20.166], [5.089, 5.426, 17.156], [2.921, 7.904, 19.014], [6.104, 5.078, 13.976], [3.722, 2.377, 15.958], [0.915, 6.547, 17.132], [3.461, 9.596, 16.58], [10.352, 7.465, 15.71], [7.58, 4.299, 11.644], [9.355, 1.078, 15.213], [8.705, 2.238, 16.781], [7.009, 4.514, 16.521], [4.693, 8.166, 17.18], [2.662, 2.165, 14.137], [0.053, 4.119, 16.813], [0.016, 5.195, 14.886], [2.012, 5.888, 12.77]]}, "structure_after_r2SCAN": {"cell_angstrom": [10.5, 10.5, 30.0], "elements": "O Si Si Si O O O Si O O O O O O O Si O O Si Si O O Si O O Si O O Si O Si O Si O Si O O O Si O O O O O Si Si O O O Si O O O O Si O O Si O O O O O Si O Si O Si Si Si O O O O O Hf O Hf O O Hf Hf Hf Hf Hf O O O Hf O O O O Hf O Hf O O O O O O O O O O O O O Hf O Hf Hf O Hf Hf O O O O Hf Hf O O O Hf O O Hf O Hf Hf Hf O O O Hf O O O O Hf O O O O O O Ce O Po O O O O O O Po Ce O Po O Ce O Po Ce O O", "tags": "111010100110101011000100100011101000011111101111011010101000010100111010111121111111212121222221221212221222122122211111211122211122221122122121111111111111111111111111", "positions_angstrom": [[2.611, 8.532, 12.435], [6.563, 10.162, 10.256], [2.488, 8.435, 10.84], [6.634, 8.382, 7.682], [1.145, 1.721, 15.54], [3.826, 2.789, 8.997], [8.073, -0.021, 10.664], [9.465, 2.589, 8.449], [0.504, 2.255, 7.986], [9.673, 7.041, 13.713], [0.927, 8.492, 10.406], [0.215, 10.23, 7.943], [7.139, 7.387, 12.976], [9.564, 5.928, 6.262], [5.492, 0.761, 9.67], [0.152, 10.073, 6.308], [0.618, 3.185, 11.975], [5.702, 2.418, 20.916], [8.408, 1.641, 6.013], [4.251, 2.934, 7.457], [5.741, 6.997, 7.684], [3.283, 9.665, 10.187], [5.97, 5.375, 7.604], [7.142, 5.053, 6.541], [5.698, 5.983, 11.365], [5.689, 0.572, 6.275], [8.088, 7.968, 7.138], [10.138, 7.206, 8.573], [0.145, 1.948, 11.08], [3.018, 6.94, 10.394], [6.448, 4.71, 10.672], [8.391, 1.663, 7.648], [3.963, 3.028, 10.57], [6.766, 9.087, 9.124], [2.854, 0.858, 6.32], [1.548, 0.157, 5.648], [4.211, 0.313, 5.605], [1.221, 1.117, 10.158], [10.416, 7.248, 10.162], [4.536, 7.095, 13.523], [5.478, 3.412, 11.016], [8.714, 9.408, 12.998], [2.953, 4.256, 10.885], [4.683, 4.481, 7.158], [8.663, 7.815, 12.716], [5.881, 6.357, 12.972], [7.636, 1.395, 12.782], [9.44, 2.379, 10.049], [3.076, 2.492, 6.395], [2.926, 7.317, 13.479], [0.683, 5.844, 10.657], [6.43, 4.784, 9.04], [9.13, 7.408, 11.159], [9.149, 4.119, 8.053], [5.95, 1.519, 16.253], [2.651, 0.53, 7.931], [5.53, 9.836, 11.528], [9.586, 7.378, 7.039], [9.504, 0.503, 5.614], [8.792, 3.213, 5.614], [6.974, 1.133, 5.424], [3.625, 1.584, 11.299], [6.045, 9.573, 6.769], [4.359, 0.23, 10.752], [5.433, 1.809, 7.311], [8.686, 4.574, 6.559], [10.112, 0.821, 12.123], [8.582, 0.292, 12.165], [2.274, 5.686, 11.129], [1.196, 0.878, 8.564], [6.212, 2.449, 17.562], [10.424, 8.464, 6.142], [9.132, 10.032, 20.741], [2.259, 9.992, 20.597], [2.128, 2.168, 20.906], [9.181, 6.109, 19.191], [10.892, 0.846, 22.729], [4.012, 3.656, 20.47], [6.859, 2.306, 15.182], [6.053, -0.077, 16.32], [4.385, 3.626, 17.348], [10.928, 3.56, 20.435], [10.902, 8.831, 20.433], [5.423, 6.451, 18.733], [7.392, 4.625, 24.117], [9.197, 7.494, 20.836], [5.644, 8.577, 24.482], [5.557, 7.424, 20.789], [5.644, 7.209, 23.011], [2.18, 4.726, 20.65], [3.888, 3.375, 22.531], [7.392, 6.093, 22.723], [10.896, 3.375, 22.534], [10.892, 4.624, 24.12], [3.89, 0.846, 22.726], [7.338, 8.713, 20.322], [5.64, 3.328, 24.482], [2.145, 8.574, 24.483], [7.374, 7.0, 19.034], [10.891, 6.094, 22.727], [3.726, 5.028, 18.689], [2.144, 3.327, 24.494], [2.142, 0.517, 24.544], [9.142, 0.52, 24.543], [10.236, 9.621, 16.04], [9.139, 5.772, 24.541], [7.399, 3.373, 22.534], [5.643, 0.518, 24.536], [5.712, 9.904, 20.331], [5.643, 1.959, 23.01], [7.4, 8.622, 22.528], [2.22, 0.98, 19.228], [2.142, 7.209, 23.008], [2.141, 5.77, 24.541], [9.143, 7.211, 23.009], [2.052, 6.243, 19.216], [7.907, 9.623, 18.568], [3.692, 2.46, 18.856], [8.089, 4.176, 18.613], [1.972, 7.444, 20.888], [10.892, 9.871, 24.114], [4.037, 8.936, 20.427], [2.804, 3.826, 16.189], [9.132, 4.81, 20.776], [3.894, 6.095, 22.727], [7.395, 9.874, 24.113], [10.894, 8.623, 22.527], [3.592, -0.328, 18.285], [7.372, 3.621, 20.483], [2.223, 7.628, 14.869], [2.142, 1.962, 23.018], [9.144, 1.963, 23.016], [3.892, 9.87, 24.113], [9.148, 3.329, 24.492], [9.117, 2.25, 20.749], [9.282, 5.835, 16.939], [3.891, 4.623, 24.118], [7.396, 0.845, 22.723], [10.953, -0.168, 18.901], [5.644, 5.771, 24.544], [9.146, 8.577, 24.484], [6.759, 3.144, 13.236], [3.892, 8.622, 22.526], [10.898, 4.903, 18.905], [10.797, 7.507, 18.852], [4.885, 2.56, 13.437], [8.6, 3.805, 14.163], [0.817, 2.422, 18.704], [10.013, 4.804, 13.067], [3.641, -0.093, 14.36], [9.063, 0.687, 19.04], [5.749, 4.796, 20.114], [5.821, 5.07, 17.121], [3.675, 7.541, 18.971], [6.197, 5.051, 13.85], [4.344, 1.89, 16.061], [1.635, 6.156, 17.1], [4.333, 9.282, 16.57], [10.822, 7.282, 15.974], [7.737, 4.314, 11.562], [9.858, 0.904, 15.247], [9.287, 2.302, 16.671], [7.753, 4.159, 16.519], [5.529, 7.847, 17.199], [3.229, 1.789, 14.254], [0.835, 3.883, 16.818], [0.443, 4.973, 14.916], [2.244, 5.969, 12.74]]}, "run_times": ["melt and quench of 2 cells with the learned potential PET-MAD, 64 runs (168 atoms): 2,161 to 6,933 s each on 4 vCPUs (AMD EPYC, Intel Xeon).", "r²SCAN relaxation, 127 runs (168 atoms): 713 to 6,654 s each on 16 vCPUs (AMD EPYC, Intel Xeon).", "HSE06 single point, 4 runs (168 atoms): 959 to 1,657 s each on 16 vCPUs (AMD EPYC, Intel Xeon).", "r²SCAN relaxation, with no result as it passed its time limit: 21,604 s on 16 vCPUs (Intel Xeon)."]}